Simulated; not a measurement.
{"formula": "Rb2LiNp2S6", "space_group": "C2/m", "property": "electric field gradients and quadrupole couplings", "method": {"name": "r²SCAN+rVV10", "program": "dft", "known_error": "In our tests on 74 crystals, none a known magnet or with a U, 83 quadrupole couplings lay typically 10% from the measured ones, but small ones can be far off, and in four salts with nearly degenerate d orbitals Fe's Mössbauer splittings were mostly 1.6 to 3 times too large."}, "notes": ["The gradients are for atoms at rest. Vzz is the tensor's principal value of largest size. A coupling is the size of eQVzz/h, for the isotope's tabulated quadrupole moment Q (Stone, IAEA, INDC(NDS)-0833, 2021). A site's number counts its element's sites in the structure's order.", "Spin–orbit coupling is left out, which can move the gradients at and beside Np. In our tests it moved some heavy elements' by next to nothing, and Bi's in Bi₂Se₃ by over half.", "The remaining notes are on the crystal's structure and ground state.", "A partly filled 5f shell has several states in r²SCAN, and a calculation can end in one that is up to 0.1 eV per atom above the lowest, with another gap and another ranking of the magnetic orders.", "The ground state's moments on neptunium are the spins alone, without the orbital moments that spin–orbit coupling brings. The real moments on neptunium, and their order, may be quite different, or they may vanish.", "r²SCAN puts the filled 5f levels of neptunium too high and the empty ones too low, so the real gap may be much wider than r²SCAN's.", "r²SCAN+rVV10 can choose the wrong magnetic order, or give one to a crystal that really has none."], "caution": "Some of these results are doubtful; see the notes after them.", "values": {"sites": {"Rb": {"Vzz_1e21_V_per_m2": -6.02, "asymmetry": 0.34, "isotope": "87Rb", "quadrupole_coupling_size_MHz": 19.4, "highest_NQR_line_MHz": 9.89}, "Li": {"Vzz_1e21_V_per_m2": 0.033, "asymmetry": 0.21, "Vzz_axis": "at 58° to its shortest bond (to S)", "isotope": "7Li", "quadrupole_coupling_size_MHz": 0.032, "highest_NQR_line_MHz": 0.016}, "Np": {"Vzz_1e21_V_per_m2": null}, "S1": {"Vzz_1e21_V_per_m2": 1.65, "asymmetry": 0.87, "isotope": "33S", "quadrupole_coupling_size_MHz": 2.76, "highest_NQR_line_MHz": 1.55}, "S2": {"Vzz_1e21_V_per_m2": -0.98, "asymmetry": 0.51, "isotope": "33S", "quadrupole_coupling_size_MHz": 1.64, "highest_NQR_line_MHz": 0.855}}}, "structure": {"cell": {"a": 6.926, "b": 11.821, "c": 7.935, "beta": 105.5}, "sites": [["Rb", "4g", 0, 0.1581, 0], ["Li", "2c", 0, 0, 0.5], ["Np", "4h", 0, 0.3326, 0.5], ["S", "4i", 0.2912, 0, 0.3187], ["S", "8j", 0.2306, 0.1753, 0.6866]], "relaxed_in": "r²SCAN+rVV10", "starting_structure": "a calculated one from the Alexandria database"}, "ground_state": {"method": "r²SCAN+rVV10", "program": "dft", "energy_above_hull_meV_per_atom": 82, "magnetic_order": "antiferromagnetic"}, "notes_on_the_results": {"notes": ["In 10²¹ V/m², Vzz comes out as +17.4 (asymmetry 0.40) at Np. That isn't given as a value, since the f shell may be partly filled, and this calculation can't be relied on for which of its orbitals are filled.", "The gradients are those of the magnetic state, whose order, uneven filling of the orbitals or slight distortion can give a site a gradient or an asymmetry that the structure's symmetry forbids. Where it makes a site's atoms differ, the largest is given. Vzz runs from −0.98 to +0.83 at S2. An NQR line leaves out the hyperfine field of that order, which would split it.", "Where the asymmetry is near 1, Vzz's sign and axis say little."]}, "run_times": {"this_property": ["r²SCAN+rVV10 single point with electric field gradients (22 atoms, 72 k-points, spin-polarised): 8.8 min on 16 vCPUs (Intel Xeon)."]}}